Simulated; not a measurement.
{"formula": "La3AsO6", "space_group": "Cmc2_1", "property": "effective masses", "method": {"name": "r²SCAN without spin–orbit coupling or phonons, as the bare bands' conductivity masses, averaged over each edge's carriers at 300 K", "program": "The DFT code and BoltzTraP2 26.3.1"}, "notes": ["A carrier's mass is the harmonic mean over directions.", "The distance to the next band is the least at one k-point, among the states within 0.1 eV of the edge.", "Coordinates of k are in the reciprocal axes of the conventional cell.", "The remaining notes are on the crystal's structure and ground state.", "The gap in r²SCAN is typically 20 to 30% too narrow, by our tests."], "caution": "Some of these results are doubtful; see the notes after them.", "structure": {"cell": {"a": 9.345, "b": 11.714, "c": 6.206}, "sites": [["La", "4a", 0, 0.0998, 0], ["La", "8b", 0.197, 0.3913, 0.0396], ["As", "4a", 0, 0.3267, 0.5965], ["O", "4a", 0, 0.2814, 0.1247], ["O", "4a", 0, 0.4549, 0.7615], ["O", "8b", 0.1455, 0.2498, 0.7169], ["O", "8b", 0.1626, 0.0107, 0.2707]], "relaxed_in": "r²SCAN", "starting_structure": "a calculated one from the Alexandria database"}, "values": {"electron_mass_mₑ": 4.2, "electron_masses_by_direction_mₑ": {"along c": 3.3, "along a": 4.2, "along b": 6.0}, "electron_density_of_states_mass_mₑ": 9.4, "effective_density_of_conduction_states_at_300_K_per_cm3": 7.2e+20, "conduction_bottom_at": "near k = (0.72, 0, 0.47)", "distance_to_the_next_conduction_band_eV": 0.0, "hole_mass_mₑ": 4.7, "hole_masses_by_direction_mₑ": {"along c": 1.7, "along b": 29, "along a": 44}, "hole_density_of_states_mass_mₑ": 11, "effective_density_of_valence_states_at_300_K_per_cm3": 8.8e+20, "valence_top_at": "near k = (0.06, 0.94, 0.37)", "distance_to_the_next_valence_band_eV": 0.0}, "ground_state": {"method": "r²SCAN", "program": "dft", "energy_above_hull_meV_per_atom": 43, "magnetic_order": "none"}, "notes_on_the_results": {"notes": ["Two bands meet at the conduction bottom."], "on_the_method": {"known_error": "We have no test on bands as narrow as its electrons' and holes', whose masses depend strongly on the functional, and whose real carriers often hop as small polarons."}}, "run_times": {"this_property": ["r²SCAN single point with band energies, 6 runs (20 atoms, 32 k-points): from 18 s (bands at 39 k-points) to 65 s (bands at 320 k-points) on 16 vCPUs (AMD EPYC), summing to 4.9 min.", "r²SCAN single point with band energies (20 atoms, 32 k-points, bands at 2 k-points): 22 s on 4 vCPUs (AMD EPYC).", "BoltzTraP2, band interpolation and Boltzmann transport (20 atoms, 6 bands, 655 irreducible k-points): 18 s on 4 vCPUs (AMD EPYC).", "Together these used 81 vCPU-minutes."]}}